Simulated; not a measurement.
{"formula": "Y2CoPt", "space_group": "Amm2", "property": "electric field gradients and quadrupole couplings", "method": {"name": "r²SCAN", "program": "dft", "known_error": "These runs use the DFT code's usual PAW data, as the ground state did."}, "notes": ["The gradients are for atoms at rest. Vzz is the tensor's principal value of largest size. A coupling is the size of eQVzz/h, for the isotope's tabulated quadrupole moment Q (Stone, IAEA, INDC(NDS)-0833, 2021). A site's number counts its element's sites in the structure's order.", "Spin–orbit coupling is left out, which can move the gradients at and beside Pt. In our tests it moved some heavy elements' by next to nothing, and Bi's in Bi₂Se₃ by over half.", "We haven't compared a gradient at Pt with measurement, so the known error doesn't cover it.", "The gradients are those of the magnetic state, whose order, uneven filling of the orbitals or slight distortion can give a site a gradient or an asymmetry that the structure's symmetry forbids. Where it makes a site's atoms differ, the largest is given. An NQR line leaves out the hyperfine field of that order, which would split it.", "The remaining notes are on the crystal's structure and ground state.", "r²SCAN puts the magnetic metals Cr, Fe and Co too low in energy beside many of their compounds, so one that has been made can seem unstable, most of all where that element is among its competing phases.", "r²SCAN can give a metal moments that are too large, or that the real one lacks, and can choose the wrong order."], "caution": "Some of these results are doubtful; see the notes after them.", "values": {"sites": {"Y1": {"Vzz_1e21_V_per_m2": -3.24, "asymmetry": 0.78}, "Y2": {"Vzz_1e21_V_per_m2": 1.44, "asymmetry": 0.21}, "Co": {"Vzz_1e21_V_per_m2": -0.75, "asymmetry": 0.48, "isotope": "59Co", "quadrupole_coupling_size_MHz": 7.61, "highest_NQR_line_MHz": 1.59}, "Pt": {"Vzz_1e21_V_per_m2": 22.6, "asymmetry": 0.68, "Vzz_axis": "along b"}}}, "structure": {"cell": {"a": 4.107, "b": 3.907, "c": 10.906}, "sites": [["Y", "2a", 0, 0, 0], ["Y", "2b", 0.5, 0, 0.2845], ["Co", "2a", 0, 0, 0.7116], ["Pt", "2b", 0.5, 0, 0.5659]], "relaxed_in": "r²SCAN", "starting_structure": "a calculated one from the Alexandria database"}, "ground_state": {"method": "r²SCAN", "program": "dft", "energy_above_hull_meV_per_atom": 98, "magnetic_order": "antiferromagnetic"}, "notes_on_the_results": {"notes": ["By Löwdin's projections in the DFT code, Pt's d orbitals hold 9.06 electrons, and dxy + dx²−y² − (dxz + dyz)/2 − dz² is −0.05, with z along the axis of Vzz. These counts move charge from anions to cations, so they compare only between sites with like neighbours, and to about 0.03 electron. A positive imbalance makes Vzz more positive, but uneven p orbitals, which aren't counted, often outweigh it.", "The gradient at Pt is what is left of large parts that cancel.", "At Y1, Y2 and Co, a coarser mesh of k-points may change the gradient by up to a quarter, or by 0.04 × 10²¹ V/m² where it is small."]}, "run_times": {"this_property": ["r²SCAN single point with electric field gradients (8 atoms, 2,250 k-points, spin-polarised): 89 s on 16 vCPUs (Intel Xeon).", "r²SCAN single point with electric field gradients on a coarser k-mesh as a check (8 atoms, 1,056 k-points, spin-polarised): 2.6 min on 16 vCPUs (Intel Xeon).", "r²SCAN single point, 2 runs (8 atoms, 1,188 k-points, spin-polarised): 67 s to 2.0 min each on 16 vCPUs (AMD EPYC).", "Together these used 1.9 vCPU-hours."]}}